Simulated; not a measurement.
{"formula": "TlSr2NdCu2O7", "space_group": "Pmm2", "property": "refractive index and optical absorption", "method": {"name": "r²SCAN by independent particles, moved to HSE06's gap, without excitons, local fields, phonons or spin–orbit coupling", "program": "our DFT code", "known_error": "We have no test on magnets or with 4f electrons held in the core, and in our tests on 54 other crystals with direct gaps over 1.2 eV, it missed the refractive index measured below the gap by 3% on average."}, "notes": ["The shift exceeds the gap that it corrects, so the strength of the absorption near the edge is uncertain. Where that absorption is strong, the index is uncertain too, even at long wavelengths. In a magnet one shift for all transitions is crude, and those within an ion's own shell, which colour many such crystals, are missing. If p, d or f levels of Tl form a band edge, spin–orbit coupling mixes them, which can brighten a weak or forbidden transition, though not one that parity forbids. The 4f electrons of Nd are held in the core, so every transition from or to them is missing, and the real crystal can absorb light below these onsets.", "The onsets share the error of HSE06's gap. In our tests on nine magnetic oxides of copper, HSE06's gap was always wider than the measured one, by 1.4 eV on average.", "The remaining notes are on the crystal's structure and ground state.", "Nd is calculated as trivalent, with its 4f electrons held in the core, so their moment and levels are left out. Its PAW file is pslibrary's, regenerated with an added f projector that was set by agreement with VASP.", "The ground state's values with spin–orbit coupling are our DFT code's without it, plus the changes that VASP finds in r²SCAN, since our DFT code can't add it with our PAW files that hold 4f electrons in the core.", "r²SCAN can choose the wrong magnetic order, or give one to a crystal that really has none."], "caution": "Some of these results are doubtful; see the notes after them.", "values": {"refractive_index_at_long_wavelengths": 2.31, "electronic_permittivity": 5.36, "refractive_index_at_589_nm": 2.5, "refractive_index_at_589_nm_by_polarisation": {"along a": 2.57, "along b": 2.37, "along c": 2.56}, "birefringence_at_long_wavelengths": 0.094, "birefringence_at_589_nm": 0.201, "abbe_number": null, "onset_of_direct_absorption_at_1_per_μm_eV": 3.0, "onset_above_band_gap_eV": 0.69, "onset_of_direct_absorption_at_10_per_μm_eV": 3.24, "direct_absorption_at_589_nm_per_μm": 0, "efficiency_of_an_ideal_solar_cell_0.5_μm_thick_by_direct_absorption_percent": 3.5}, "structure": {"cell": {"a": 3.832, "b": 12.1, "c": 3.847}, "sites": [["Tl", "1a", 0, 0, 0], ["Sr", "2h", 0.5, 0.2056, 0.4437], ["Nd", "1d", 0.5, 0.5, 0.4415], ["Cu", "2g", 0, 0.3566, 0.9411], ["O", "1c", 0.5, 0, 0.3617], ["O", "2g", 0, 0.1715, 0.9236], ["O", "2g", 0, 0.3712, 0.441], ["O", "2h", 0.5, 0.3718, 0.942]], "relaxed_in": "r²SCAN", "starting_structure": "a calculated one from the Materials Project"}, "ground_state": {"method": "r²SCAN", "program": "our DFT code", "energy_above_hull_meV_per_atom": 0, "magnetic_order_without_4f_moments": "antiferromagnetic"}, "notes_on_the_results": {"notes": ["Every transition is moved up by 2.02 eV, which makes the least direct gap 2.96 eV, as in HSE06. The band gap in HSE06 is 2.31 eV, and without phonons nothing is absorbed between the two.", "The transition across r²SCAN's least direct gap is weak: its Kane energy 2|p|²/m is 0.02 eV, as a mean over polarisations (0.00 along a, 0.05 along b and 0.00 along c). That is summed over the 2 transitions within about 0.03 eV of the lowest. No transition at that point up to 3.0 eV higher has a mean Kane energy of 1 eV.", "The polarisations' onsets lie close together: their spread, from where one reaches 1 per μm to where all do, is 0.06 eV.", "Up to 10 eV, the mean ε₂, smoothed by 0.1 eV, has peaks of 10 at 3.4 eV and 5.0 at 5.1 eV.", "The mean index rises by 0.2040 from 656 to 486 nm, for an Abbe number of 7.4, which doesn't count, since with phonons the crystal would absorb some of that light across its indirect gap.", "Sunlight (AM1.5G) offers 8.8 mA/cm² above the band gap of 2.31 eV, of which a film 500 nm thick on a mirror, with no reflection at its front, absorbs 1.9 by direct transitions. With only the radiative loss of a perfect absorber with that gap, a film's efficiency would be 3.5%. With so indirect a gap a real film also absorbs with a phonon's help, as silicon does, and could be far more efficient. That is as uncertain as the absorption near the edge.", "The remaining notes are on the crystal's structure and ground state.", "Without a U, the gap in r²SCAN of a compound with moments on an open d shell can be several times too narrow."]}, "run_times": {"this_property": ["Our DFT code, HSE06 single point with band energies (26 atoms, 18 k-points, bands at 4 k-points, spin-polarised): 9.2 min on 16 vCPUs (Intel Xeon).", "Our DFT code, r²SCAN single point with independent-particle optics (26 atoms, 100 k-points, 50-point k-mesh for the optics, 231 bands, k·p interpolation between the k-points, spin-polarised): 5.0 min on 16 vCPUs (Intel Xeon).", "Our DFT code, r²SCAN single point with independent-particle optics (26 atoms, 100 k-points, 1 k-point for the optics, 64 empty bands, spin-polarised): 24 s on 16 vCPUs (AMD EPYC).", "Together these used 3.9 vCPU-hours."]}}